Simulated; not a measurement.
{"formula": "CaAsP", "space_group": "C2", "property": "piezoelectric response", "method": {"name": "r²SCAN, from the Berry phases and stresses of strained cells, the Born charges and the vibrations at Γ, at 0 K", "program": "dft", "known_error": "In our tests of r²SCAN on three crystals like wurtzite, d₃₃ was 2 to 20% from the measured one, and a soft crystal's coefficients, or those whose electrons' and atoms' parts largely cancel, can be much further off."}, "notes": ["The coefficients are the independent ones of one domain, in Voigt's notation, with x along a and y in the plane of a and b. e is for a held strain, and d for a free crystal. Both change sign in the inverted crystal."], "caution": "Some of these results are doubtful; see the notes after them.", "values": {"largest_longitudinal_e_C_per_m2": 0.2, "largest_longitudinal_d_pC_per_N": 2.6, "largest_shear_d_pC_per_N": 5.7, "size_of_hydrostatic_d_pC_per_N": 0.3, "largest_longitudinal_g_mV_m_per_N": 17.6, "largest_thickness_coupling_k2_percent": 0.2, "largest_shear_thickness_coupling_k2_percent": 0.4, "largest_clamped_film_e31f_C_per_m2": 0.22, "largest_harvesting_figure_GPa": 0.28, "e_C_per_m2": {"e14": -0.08, "e16": 0.05, "e21": 0.0, "e22": 0.12, "e23": -0.02, "e25": -0.18, "e34": -0.01, "e36": -0.16}, "d_pC_per_N": {"d14": -2.2, "d16": 1.0, "d21": 0.0, "d22": 1.3, "d23": -1.6, "d25": -5.5, "d34": -1.1, "d36": -4.8}, "elastic_constants_GPa": {"C11": 128, "C12": 32.5, "C13": 25.4, "C22": 86.3, "C23": 18.6, "C33": 68.0, "C44": 35.8, "C55": 33.9, "C66": 35.1, "C15": 0.1, "C25": -7.6, "C35": -11.8, "C46": -5.2}}, "structure": {"cell": {"a": 5.519, "b": 9.567, "c": 5.728, "beta": 114.66}, "sites": [["Ca", "2a", 0, 0, 0], ["Ca", "2b", 0, 0.265, 0.5], ["As", "4c", 0.0989, 0.5262, 0.2354], ["P", "4c", 0.0879, 0.7419, 0.7132]], "relaxed_in": "r²SCAN", "starting_structure": "a calculated one from the Alexandria database"}, "ground_state": {"method": "r²SCAN", "program": "dft", "energy_above_hull_meV_per_atom": 60, "magnetic_order": "none"}, "notes_on_the_results": {"notes": ["The longitudinal e is largest in size along (x, y, z) = (−0.56, 0.68, 0.48), at +0.20 C/m². Of that, −0.02 comes from the electrons with the atoms held, and +0.22 from the atoms' shifts.", "A plate's most nearly longitudinal thickness vibration has a coupling k² of up to 0.2%, with the plate's normal along (x, y, z) = (−0.53, 0.71, 0.47). Along it, the static permittivity with the cell held is 18.2, and the stiffness against stretching is 106 GPa. A shear thickness vibration's k² is up to 0.4%, with the normal along (x, y, z) = (−0.15, 0.60, 0.79). Its motion is along (x, y, z) = (0.73, −0.28, 0.62), with an e of 0.13 C/m² in size and a stiffness at zero field of 27.3 GPa. The static permittivity along that normal is 19.5.", "In a film that its substrate holds in the plane, the transverse coefficient e₃₁,f, which is the charge on its faces for a stretch in the plane, is up to 0.22 C/m² in size, with the film's normal along (x, y, z) = (−0.25, 0.94, 0.25). With that normal, e₃₁,f is −0.22 C/m² for a stretch along (x, y, z) = (0.74, 0.02, 0.67), against +0.07 for one across that. Of the −0.22, 0.00 comes from the electrons with the atoms held, and −0.22 from the atoms' shifts, to which the vibration at 119 cm⁻¹ (67% As, 21% Ca and 12% P, by kinetic energy) gives −0.16. The harvesting figure e₃₁,f²/ε is up to 0.28 GPa, with the normal along (x, y, z) = (−0.27, 0.93, 0.26), where the film's relative permittivity is 18.6.", "In size, the largest longitudinal d is 2.6 pC/N, along (x, y, z) = (0.52, 0.52, 0.68). The largest voltage coefficient g of a plate with electrodes on its faces, which is d over the free crystal's permittivity, both along its normal, is 17.6 mV m/N, along (x, y, z) = (0.57, 0.51, 0.64). The largest shear coefficient of any cut is 5.7 pC/N in size, with the field along b, and the shear in the plane normal to the field. The hydrostatic coefficient, which is the polarisation that an equal pressure on all sides gives, is 0.3 pC/N in size. For a field along the polar axis, in whichever sense gives the larger result, the least of the three principal strain coefficients is −2.1 pC/N.", "A run warned that its k-mesh is coarse for the Berry phase, since the states at two neighbouring points overlap by only 0.75. So e and the figures that follow from it may be off, by an amount that we haven't tested.", "The remaining notes are on the crystal's structure and ground state.", "At its size, the gap in r²SCAN is typically 20 to 40% too narrow, by our tests, and can be under half the real one."]}, "run_times": {"this_property": ["r²SCAN DFPT Γ-point phonons, permittivity and Born charges with their ground state (6 atoms, 180 k-points, further k-points of its own for the field's response): 42 s on 16 vCPUs (AMD EPYC).", "r²SCAN single point with Berry-phase polarisation, 5 runs (6 atoms, 8×8×8 k-mesh): 44 to 66 s each on 4 vCPUs (Intel Xeon), summing to 4.9 min.", "r²SCAN single point with Berry-phase polarisation, 4 runs (6 atoms, 8×8×8 k-mesh): 11 to 33 s each on 16 vCPUs, summing to 91 s.", "Together these used 55 vCPU-minutes."]}}